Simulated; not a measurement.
{"formula": "Ni4(PO4)3", "space_group": "I-42d", "property": "plasma frequency and Fermi velocity", "method": {"name": "r²SCAN+U (U = 2.4 eV on Ni)", "program": "The DFT code and BoltzTraP2 26.3.1", "known_error": "In our tests on 28 metals, its plasma frequencies missed the measured ones by 13% in the median and were mostly too high, most of all in the magnets Fe and FeSn, at 1.7 and 2.6 times the measured."}, "notes": ["BoltzTraP2 interpolated the bands from 148 irreducible k-points. The sums over the Fermi surface are at 300 K, without spin–orbit coupling. The plasma frequency is Drude's, unscreened. All electrons are taken to have one mean free path λ, which isn't calculated. Correlations that make electrons heavier are left out.", "These figures depend on the U, and this method can leave a real Mott insulator metallic.", "These are the figures of the magnetic order that is given, and can change much with that order.", "The remaining notes are on the crystal's structure and ground state.", "r²SCAN+U can choose the wrong magnetic order, or give one to a crystal that really has none."], "caution": "The crystal's structure or ground state is in some doubt; see the notes after the results.", "values": {"plasma_frequency_eV": 0.54, "rms_fermi_velocity_1e5_m_per_s": 0.52, "resistivity_times_mean_free_path_1e-16_ohm_m2": 97.3, "lowest_plasma_frequency_eV": 0.49, "highest_plasma_frequency_eV": 0.56, "resistivity_times_mean_free_path_along_best_axis_1e-16_ohm_m2": 92.1, "resistivity_times_mean_free_path_along_worst_axis_1e-16_ohm_m2": 110, "spin_polarisation_of_current_percent": 100}, "structure": {"cell": {"a": 6.55, "c": 18.089}, "sites": [["Ni", "8c", 0, 0, 0.2265], ["Ni", "8d", 0.255, 0.25, 0.125], ["P", "4a", 0, 0, 0], ["P", "8d", 0.6507, 0.25, 0.125], ["O", "16e", 0.0027, 0.2046, 0.6891], ["O", "16e", 0.06, 0.1949, 0.043], ["O", "16e", 0.0608, 0.2242, 0.8543]], "relaxed_in": "r²SCAN+U (U = 2.4 eV on Ni)", "starting_structure": "a calculated one from the Materials Project"}, "ground_state": {"method": "r²SCAN+U", "program": "dft", "energy_above_hull_meV_per_atom": 42, "magnetic_order": "ferromagnetic", "kind_of_order_is_decided_in_this_method": false}, "notes_on_the_results": {"notes": ["The plasma frequency is 0.56 eV in the ab plane and 0.49 along c, with a root mean square of 0.54.", "The resistivity times λ is 92.1 × 10⁻¹⁶ Ω m² in the ab plane and 110 along c, with a harmonic mean of 97.3.", "The mean plasma frequency is 0.54 eV for the majority spin and 0.00 eV for the minority spin, which add in squares. In these sums the two spins have 0.42 and 0.00 states per eV and atom. With one relaxation time, the current's spin polarisation is 100%, in favour of the majority spin.", "The remaining notes are on the crystal's structure and ground state.", "The magnetic order is undecided, since the lowest states are too close to rank with confidence.", "The ground state's Fermi level lies about 0.2 eV below a gap of about 3.4 eV, with 2 holes between them for every 38 atoms.", "The crystal comes out as a metal with its U, which suits insulators: a U favours moments, and an order of charges or orbitals that would open a gap can be missed."]}, "run_times": {"this_property": ["r²SCAN+U single point with band energies, 7 runs (38 atoms, 256 k-points, spin-polarised): from 60 s (bands at 27 k-points) to 3.5 min (bands at 160 k-points) on 16 vCPUs (AMD EPYC), summing to 19 min.", "BoltzTraP2, band interpolation and Boltzmann transport, 3 runs (38 atoms, 8 bands): from 3 s (27 irreducible k-points) to 4 s (148 irreducible k-points) on 4 vCPUs (AMD EPYC), summing to 10 s.", "Together these used 5.0 vCPU-hours."]}}